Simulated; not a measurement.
{"material": "amorphous SiO₂/largely crystalline HfO₂ with an oxide layer of 75% Nb and 25% Te", "family": "dipole layers between amorphous silica and largely crystalline hafnia", "design": {"dopant": "Te", "codopant": "Nb", "share": 75}, "added_cations_1e14_per_cm2": {"Nb": 5.44, "Te": 1.81}, "method": "Learned potentials made this structure. NEP89 quenched the two films, and PET-MAD relaxed them, and then, with every mass set to 25 u, melted the middle of the stack at 5000 K, held it at 3200 K for 4.5 ps, cooled it to 1400 K in 9 ps and then to 100 K, and relaxed it. r²SCAN at 500 eV (PAW, Γ point, dipole correction) then relaxed it for up to 12 steps, towards 0.12 eV/Å. Atoms tagged 0 stayed where the potentials put them, and those tagged 2 moved as one body. The undoped stacks' and crystalline oxides' values were calculated beforehand in the DFT code, with the same PAW files. A threshold shift is the vacuum step of a blank, which is the same stack with a layer of HfO₂, less this stack's.", "check_against_measurements": "This method missed its check: for six elements, differences between mean shifts were 0.32 V off, where 0.25 was allowed and predicting no change gives 0.44. That supports a large change's direction, and not its size. The other quantities are unchecked. No measured shift was compared for Nb. No measured shift was compared for Te.", "limits": "There is no silicon channel, gate metal or fixed charge, and the layer was put at the interface by hand. The potentials have no explicit long-range electrostatics. PET-MAD's energies favour large dipoles more than r²SCAN's do, so it probably exaggerates differences between layers. The slab's free faces can set its gap. The melt's height is fixed by an assumed volume for each oxide, which the added thickness mostly repeats.", "note": "This is one small glass. Its step scatters from glass to glass by 0.6 to 1.2 V, depending on the layer, so only the mean of many is a prediction. A state's shares are as the DFT code divides it among the atoms, and another division would give other shares.", "zero_of_the_shifts": "The blank only adds HfO₂ to HfO₂, which should shift nothing, yet its vacuum step lies 0.26 ± 0.05 V from that of the stack with no layer, for an unknown cause. So the zero of these shifts is unsure by about that much, and those from the blank were mostly more negative than the measured ones.", "threshold_shift_of_all_cells_V": {"mean": -0.487, "standard_error": 0.064, "cells": 126, "mean_from_the_stack_with_no_layer": -0.21}, "r2SCAN": {"vacuum_step_hafnia_less_silica_eV": -1.079, "slab_gap_eV": 3.017, "highest_filled_state_shares": {"O": 0.95, "Si": 0.0, "Hf": 0.05, "Nb": 0.0, "Te": 0.0}, "lowest_empty_state_shares": {"O": 0.31, "Si": 0.0, "Hf": 0.01, "Nb": 0.66, "Te": 0.02}, "threshold_shift_V": -0.286, "largest_force_left_eV_per_angstrom": 0.092, "dopants": {"Nb": {"effective_coordination_number": 4.7, "oxygen_bond_angstrom": 1.922, "share_of_its_oxygens_on_Si": 0.29, "share_of_its_oxygens_on_Hf": 0.42}, "Te": {"effective_coordination_number": 3.42, "oxygen_bond_angstrom": 1.936, "share_of_its_oxygens_on_Si": 0.5, "share_of_its_oxygens_on_Hf": 0.0}}, "Si_O_Si_bridges": 42, "oxygens_on_one_Si": 12, "O_O_bonds": 0}, "structure_from_the_learned_potentials": {"cell_angstrom": [10.5, 10.5, 30.0], "elements": "O O O O O Si Si O Si Si Si Si O O O O O O Si O O O Si O Si Si O Si Si O O O O O O Si O O O O Si O O O O Si Si Si O O O Si Si Si O O O O O O O Si O O O Si O O Si Si O O Hf O O O Hf Hf O O O O Hf O O Hf O O Hf O Hf O O O Hf O O O O O Hf Hf O O O O O O O Hf O O O O O O O Hf Hf Hf Hf O O O O O Hf O O Hf Hf O O Hf Hf O O Hf Hf O Hf Hf O O Nb O O Nb O O O O Nb Nb Te Nb O O O O O O O O O O O O Nb O Te", "tags": "000111011101001011000011101100111010001100010100101011000010011110001111122112112121112111222211122221122222211211121122211122222212112112111221111111111111111111111111111", "positions_angstrom": [[0.65, 7.372, 8.744], [7.923, 1.244, 8.973], [8.606, 9.774, 5.96], [2.117, 1.217, 14.511], [3.2, 0.383, 10.81], [8.332, 6.465, 9.895], [7.054, 9.508, 6.403], [7.448, 5.935, 11.151], [8.318, 2.77, 9.292], [3.582, 5.628, 12.898], [3.577, 5.791, 7.335], [10.214, 9.177, 14.992], [9.646, 9.429, 8.268], [1.666, 3.479, 5.408], [9.043, 7.883, 10.256], [0.365, 2.667, 7.506], [1.335, 4.326, 10.622], [6.96, 1.276, 17.003], [6.63, 6.561, 7.138], [2.725, 1.775, 7.03], [2.504, 6.864, 6.736], [7.392, 6.573, 8.583], [0.887, 1.031, 13.434], [1.056, 1.082, 11.827], [7.7, 4.408, 11.691], [6.426, 0.661, 8.71], [5.524, 0.852, 10.026], [10.228, 4.231, 10.582], [10.016, 9.482, 6.7], [9.395, 3.806, 5.636], [9.822, 2.81, 9.898], [9.554, 5.403, 9.666], [2.013, 5.914, 13.339], [0.58, 0.2, 6.517], [6.722, 4.04, 12.9], [1.262, 1.297, 7.52], [8.175, 3.65, 7.948], [7.003, 2.709, 5.709], [7.345, 3.396, 10.443], [3.624, 5.385, 11.299], [0.353, 3.848, 6.36], [1.536, 0.612, 8.948], [5.041, 6.431, 7.427], [4.802, 2.022, 12.204], [3.737, 4.37, 6.589], [2.112, 9.198, 17.057], [5.783, 1.675, 6.018], [3.136, 2.977, 6.024], [9.333, 4.296, 11.962], [4.432, 2.27, 5.291], [0.141, 10.154, 13.786], [7.929, 3.869, 6.362], [2.887, 4.515, 10.136], [1.609, 0.234, 10.527], [6.676, 9.743, 7.976], [6.801, 7.912, 6.233], [5.627, 1.62, 7.653], [6.175, 0.134, 5.577], [2.528, 8.192, 14.573], [0.434, 5.36, 6.976], [0.163, 8.031, 6.283], [10.298, 8.544, 9.472], [0.771, 9.333, 10.524], [4.49, 6.897, 13.38], [3.088, 7.893, 17.073], [0.928, 6.899, 7.189], [2.892, 5.455, 8.767], [7.207, 5.324, 6.251], [4.266, 1.617, 10.722], [3.213, 1.264, 15.787], [3.606, 3.006, 10.059], [9.908, 6.867, 17.304], [10.338, 2.594, 19.468], [1.525, 0.121, 22.696], [10.27, 8.226, 24.706], [6.629, 6.496, 20.954], [6.882, 7.934, 19.208], [3.272, 1.538, 23.179], [8.687, 9.596, 15.37], [10.289, 1.253, 21.074], [6.774, 0.168, 24.651], [3.315, 3.937, 20.714], [10.27, 6.786, 23.182], [1.39, 1.265, 19.076], [10.279, 3.916, 20.999], [8.561, 5.088, 20.668], [5.021, 7.901, 22.892], [3.226, 1.26, 20.976], [1.551, 10.423, 20.581], [5.013, 8.777, 19.179], [5.022, 9.374, 24.281], [8.533, 5.372, 22.696], [3.272, 0.169, 24.652], [8.519, 7.898, 22.894], [3.147, 2.476, 19.139], [6.713, 9.012, 17.282], [5.782, 3.883, 15.61], [6.768, 8.227, 24.709], [5.021, 2.652, 22.889], [6.773, 5.417, 24.651], [5.022, 4.124, 24.28], [1.566, 5.114, 20.587], [3.165, 10.271, 16.438], [10.275, 5.418, 24.656], [3.272, 5.419, 24.654], [3.273, 8.228, 24.707], [8.533, 0.121, 22.696], [1.524, 5.371, 22.697], [10.274, 0.166, 24.654], [10.281, 7.729, 19.331], [1.492, 3.763, 19.012], [8.522, 2.65, 22.894], [1.515, 6.588, 19.186], [10.397, 9.235, 20.712], [4.875, 3.676, 18.719], [1.521, 7.899, 22.896], [8.554, 6.619, 19.386], [3.286, 7.689, 19.298], [3.27, 6.789, 23.181], [6.769, 6.788, 23.182], [1.522, 9.374, 24.282], [6.845, 9.284, 20.778], [6.852, 3.936, 20.445], [4.925, 1.135, 19.067], [5.027, 0.125, 22.696], [10.274, 2.977, 24.703], [8.522, 9.373, 24.281], [6.77, 2.978, 24.705], [1.525, 2.649, 22.892], [1.524, 4.123, 24.281], [8.563, 10.439, 20.548], [3.274, 2.977, 24.706], [8.621, 9.064, 18.999], [5.022, 5.07, 20.539], [6.771, 1.54, 23.18], [10.316, 6.495, 21.056], [8.558, 1.529, 19.186], [8.525, 4.123, 24.281], [4.991, 10.296, 20.597], [6.725, 1.259, 20.991], [6.602, 2.299, 19.139], [10.273, 1.536, 23.18], [5.023, 5.374, 22.695], [3.334, 6.475, 21.033], [4.357, 7.962, 14.99], [6.895, 6.337, 17.645], [9.554, 2.566, 16.364], [5.388, 2.897, 13.785], [5.157, 6.677, 15.949], [7.092, 1.938, 14.476], [10.339, 7.628, 14.438], [0.003, 2.366, 13.819], [5.024, 5.015, 17.133], [7.583, 3.019, 15.968], [0.582, 3.22, 15.441], [8.578, 5.583, 17.442], [0.096, 4.914, 14.806], [0.683, 9.334, 16.286], [4.032, 4.252, 13.638], [2.956, 2.235, 17.021], [1.651, 9.153, 18.653], [3.373, 4.917, 16.651], [3.168, 9.19, 20.759], [4.674, 6.185, 18.856], [4.558, 1.59, 14.967], [8.304, 4.792, 15.731], [5.568, 9.439, 14.847], [7.155, 3.7, 17.708], [6.971, 10.15, 15.992], [9.298, 4.331, 18.757], [1.322, 6.556, 15.029]]}, "structure_after_r2SCAN": {"cell_angstrom": [10.5, 10.5, 30.0], "elements": "O O O O O Si Si O Si Si Si Si O O O O O O Si O O O Si O Si Si O Si Si O O O O O O Si O O O O Si O O O O Si Si Si O O O Si Si Si O O O O O O O Si O O O Si O O Si Si O O Hf O O O Hf Hf O O O O Hf O O Hf O O Hf O Hf O O O Hf O O O O O Hf Hf O O O O O O O Hf O O O O O O O Hf Hf Hf Hf O O O O O Hf O O Hf Hf O O Hf Hf O O Hf Hf O Hf Hf O O Nb O O Nb O O O O Nb Nb Te Nb O O O O O O O O O O O O Nb O Te", "tags": "000111011101001011000011101100111010001100010100101011000010011110001111122112112121112111222211122221122222211211121122211122222212112112111221111111111111111111111111111", "positions_angstrom": [[0.65, 7.372, 8.744], [7.923, 1.244, 8.973], [8.606, 9.774, 5.96], [2.03, 1.223, 14.328], [3.15, 0.367, 10.842], [8.318, 6.468, 9.902], [7.054, 9.508, 6.403], [7.427, 5.934, 11.15], [8.302, 2.773, 9.29], [3.464, 5.572, 12.853], [3.577, 5.791, 7.335], [10.036, 9.18, 14.768], [9.646, 9.429, 8.268], [1.666, 3.479, 5.408], [9.031, 7.884, 10.258], [0.365, 2.667, 7.506], [1.313, 4.306, 10.593], [6.829, 1.263, 16.83], [6.63, 6.561, 7.138], [2.725, 1.775, 7.03], [2.504, 6.864, 6.736], [7.392, 6.573, 8.583], [0.753, 1.074, 13.315], [0.956, 1.165, 11.718], [7.672, 4.405, 11.681], [6.426, 0.661, 8.71], [5.475, 0.805, 9.99], [10.207, 4.23, 10.577], [10.016, 9.482, 6.7], [9.395, 3.806, 5.636], [9.802, 2.812, 9.892], [9.539, 5.409, 9.67], [1.876, 5.822, 13.242], [0.58, 0.2, 6.517], [6.687, 4.027, 12.883], [1.262, 1.297, 7.52], [8.175, 3.65, 7.948], [7.003, 2.709, 5.709], [7.32, 3.397, 10.43], [3.6, 5.335, 11.262], [0.353, 3.848, 6.36], [1.536, 0.612, 8.948], [5.041, 6.431, 7.427], [4.784, 2.028, 12.114], [3.737, 4.37, 6.589], [1.951, 9.173, 16.819], [5.783, 1.675, 6.018], [3.136, 2.977, 6.024], [9.303, 4.29, 11.951], [4.432, 2.27, 5.291], [-0.003, 10.195, 13.608], [7.929, 3.869, 6.362], [2.86, 4.481, 10.102], [1.568, 0.237, 10.516], [6.676, 9.743, 7.976], [6.801, 7.912, 6.233], [5.627, 1.62, 7.653], [6.175, 0.134, 5.577], [2.345, 8.206, 14.323], [0.434, 5.36, 6.976], [0.163, 8.031, 6.283], [10.288, 8.536, 9.474], [0.75, 9.33, 10.526], [4.329, 6.853, 13.343], [2.938, 7.861, 16.784], [0.928, 6.899, 7.189], [2.892, 5.455, 8.767], [7.207, 5.324, 6.251], [4.217, 1.587, 10.665], [3.124, 1.221, 15.583], [3.553, 2.964, 9.988], [9.744, 6.877, 17.058], [10.229, 2.534, 19.166], [1.396, 0.032, 22.429], [10.141, 8.137, 24.439], [6.454, 6.455, 20.682], [6.767, 7.902, 18.942], [3.144, 1.449, 22.913], [8.515, 9.606, 15.137], [10.184, 1.18, 20.794], [6.645, 0.079, 24.384], [3.215, 3.873, 20.441], [10.142, 6.697, 22.916], [1.287, 1.205, 18.806], [10.169, 3.814, 20.744], [8.473, 5.007, 20.408], [4.892, 7.812, 22.626], [3.1, 1.187, 20.719], [1.417, 10.365, 20.325], [4.875, 8.693, 18.929], [4.893, 9.285, 24.014], [8.404, 5.283, 22.43], [3.143, 0.079, 24.386], [8.39, 7.809, 22.628], [3.05, 2.413, 18.91], [6.571, 9.045, 17.038], [5.688, 3.792, 15.535], [6.639, 8.138, 24.442], [4.892, 2.563, 22.622], [6.644, 5.328, 24.385], [4.893, 4.035, 24.013], [1.439, 5.04, 20.314], [3.038, 10.219, 16.213], [10.146, 5.328, 24.389], [3.143, 5.33, 24.387], [3.144, 8.139, 24.44], [8.404, 0.032, 22.43], [1.395, 5.282, 22.43], [10.145, 0.077, 24.387], [10.144, 7.662, 19.084], [1.395, 3.704, 18.741], [8.393, 2.56, 22.627], [1.384, 6.531, 18.916], [10.273, 9.159, 20.461], [4.807, 3.619, 18.429], [1.392, 7.81, 22.629], [8.413, 6.583, 19.167], [3.142, 7.634, 19.079], [3.141, 6.7, 22.915], [6.64, 6.699, 22.916], [1.393, 9.284, 24.015], [6.725, 9.237, 20.506], [6.745, 3.884, 20.199], [4.794, 1.069, 18.819], [4.898, 0.036, 22.429], [10.145, 2.888, 24.437], [8.393, 9.283, 24.015], [6.641, 2.889, 24.438], [1.396, 2.56, 22.625], [1.395, 4.034, 24.014], [8.454, 10.38, 20.284], [3.145, 2.888, 24.439], [8.508, 9.024, 18.731], [4.927, 5.011, 20.278], [6.642, 1.45, 22.914], [10.203, 6.404, 20.79], [8.446, 1.482, 18.955], [8.396, 4.034, 24.014], [4.86, 10.222, 20.337], [6.592, 1.194, 20.725], [6.482, 2.234, 18.898], [10.144, 1.447, 22.913], [4.894, 5.285, 22.428], [3.196, 6.409, 20.771], [4.152, 7.988, 14.901], [6.771, 6.281, 17.438], [9.567, 2.59, 16.337], [5.328, 2.873, 13.701], [5.026, 6.678, 15.815], [7.027, 1.847, 14.361], [10.176, 7.637, 14.201], [-0.114, 2.392, 13.77], [4.769, 5.018, 16.869], [7.556, 2.98, 15.822], [0.552, 3.254, 15.352], [8.453, 5.554, 17.211], [-0.029, 4.926, 14.784], [0.519, 9.326, 16.066], [3.932, 4.193, 13.583], [2.862, 2.198, 16.805], [1.533, 9.099, 18.408], [3.13, 4.895, 16.35], [3.033, 9.122, 20.521], [4.472, 6.101, 18.585], [4.509, 1.494, 14.826], [8.159, 4.747, 15.488], [5.394, 9.404, 14.625], [7.234, 3.633, 17.556], [6.792, 10.183, 15.734], [9.298, 4.381, 18.536], [1.162, 6.604, 14.856]]}, "run_times": ["melt and quench of 2 cells with the learned potential PET-MAD, 64 runs (171 atoms): 3,088 to 7,959 s each on 4 vCPUs (AMD EPYC, Intel Xeon).", "r²SCAN relaxation, 128 runs (171 atoms): 127 to 1,144 s each on 16 vCPUs (AMD EPYC, Intel Xeon).", "HSE06 single point, 4 runs (171 atoms): 452 to 833 s each on 16 vCPUs (AMD EPYC, Intel Xeon)."]}